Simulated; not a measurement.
{"formula": "PbGa2O4", "space_group": "Ama2", "property": "refractive index and optical absorption", "method": {"name": "r²SCAN by independent particles, moved to HSE06's gap, without excitons, local fields, phonons or spin–orbit coupling", "program": "dft", "known_error": "In our tests on 54 crystals with direct gaps over 1.2 eV, it missed the refractive index measured below the gap by 3% on average, while Abbe numbers were about a quarter too high, and absorption near the edge was often only half the measured."}, "notes": ["If p, d or f levels of Pb form a band edge, spin–orbit coupling mixes them, which can shrink the spread between polarisations.", "The onsets share the error of HSE06's gap. In our tests on 56 compounds of Tl, Pb or Bi, HSE06 without spin–orbit coupling missed the measured gap by 0.5 eV on average, and was usually too wide.", "Coordinates of k are in the reciprocal axes of the conventional cell.", "The remaining notes are on the crystal's structure and ground state.", "The gap in r²SCAN is typically 20 to 30% too narrow, by our tests.", "With spin–orbit coupling a gap in r²SCAN is usually too narrow, so it needn't be nearer the real one than the gap without."], "caution": "Some of these results are doubtful; see the notes after them.", "values": {"refractive_index_at_long_wavelengths": 1.93, "electronic_permittivity": 3.72, "refractive_index_at_589_nm": 1.98, "refractive_index_at_589_nm_by_polarisation": {"along a": 1.96, "along b": 1.97, "along c": 2.0}, "birefringence_at_long_wavelengths": 0.034, "birefringence_at_589_nm": 0.035, "abbe_number": 27, "onset_of_direct_absorption_at_1_per_μm_eV": 4.8, "onset_above_band_gap_eV": 0.02, "onset_of_direct_absorption_at_10_per_μm_eV": 5.0, "direct_absorption_at_589_nm_per_μm": 0, "efficiency_of_an_ideal_solar_cell_0.5_μm_thick_by_direct_absorption_percent": 0.0}, "structure": {"cell": {"a": 8.587, "b": 9.433, "c": 5.236}, "sites": [["Pb", "4b", 0.25, 0.028, 0], ["Ga", "8c", 0.0524, 0.1726, 0.4635], ["O", "4a", 0, 0, 0.3268], ["O", "4b", 0.25, 0.1898, 0.3223], ["O", "8c", 0.0608, 0.1839, 0.8125]], "relaxed_in": "r²SCAN", "starting_structure": "a measured one from the Crystallography Open Database"}, "ground_state": {"method": "r²SCAN", "program": "dft", "energy_above_hull_meV_per_atom": 1, "magnetic_order": "none"}, "notes_on_the_results": {"notes": ["Every transition is moved up by 0.80 eV, which makes the least direct gap 4.80 eV, as in HSE06. That is also its band gap, to within 0.02 eV.", "The transition across r²SCAN's least direct gap, at the zone-boundary point k = (0, 0.5, 0.5), is allowed: its Kane energy 2|p|²/m is 1.72 eV, as a mean over polarisations (0.00 along a, 2.4 along b and 2.8 along c).", "Some polarisation reaches 1 per μm at 4.80 eV, and at 5.01 eV all of them do, a spread of 0.21 eV. By axis, it is first reached at 5.01 eV along a, 4.80 eV along b and 4.80 eV along c.", "Up to 12 eV, the mean ε₂, smoothed, has peaks of 4.3 at 5.9 eV and 2.7 at 10.3 eV.", "Spin–orbit coupling, which is left out, narrows the least direct gap by 0.18 eV, and may move the onsets by as much."]}, "run_times": {"this_property": ["HSE06 single point (14 atoms, 32 k-points): 10 s on 16 vCPUs (AMD EPYC).", "r²SCAN single point with independent-particle optics, 2 runs (14 atoms, 108 k-points): 33 s (1 k-point for the optics, 26 empty bands) and 4.1 min (45 empty bands) on 4 vCPUs (AMD EPYC).", "Together these used 21 vCPU-minutes."]}}